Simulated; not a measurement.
{"formula": "InAlP2", "space_group": "P-4m2", "property": "a dopant's or impurity's charge states, levels and formation energy", "of": {"defect": "V on Al's site"}, "series": ["Guests on Al's site in InAlP2 (P-4m2)", "V on Al's site in different crystals"], "results": {"r²SCAN": {"method": {"name": "r²SCAN supercell at one k-point, searched from several starting structures in PBEsol, corrected for its size, and set against HSE06's band edges, with the energies of the states that are stable or nearly so from a larger supercell of 96 atoms", "program": "VASP 6.6.1 for the supercells and the alignment of the band edges, and our DFT code for the host's permittivities, gap in HSE06 and competing phases, with our own scripts for the search, the relaxations and the size correction", "known_error": "As it's run here, against 45 measured levels of 3d metals on a site (19 in Si or Ge), this method was 0.21 eV off on average, or 17% of the gap (101% at worst), and mostly too high, where guessing mid-gap is 24% off. Any that it didn't find in the gap (8) count as at its edge. That missed our pass mark, since it often mistook the change from one guest to another. As it's run here, 30 levels of 3d metals were 0.19 eV from measured ones on average, or 22% of their mean depth, and mostly too high. Any that it didn't find in the gap (1) count as at its edge. The tests of the method as it's run here weren't blind: the calculation, and our rules for which values count, were refined after results on those cases had been seen, though nothing was fitted to them. With earlier builds and no larger supercell, a blind test passed our mark on 28 levels of Ti to Cu, nearly all in tetrahedral semiconductors, whose depths were 0.18 eV from measured ones on average (21% of the mean depth), though both in gaps of over 3.5 eV were 0.8 eV too high. Formation energies were checked only for 8 interstitial 3d metals in Si, and were 0.43 eV (16%) from measured ones on average, and mostly too low.", "formation_energies": "They are VASP's, all lowered by 0.04 eV, which is our DFT code's difference from it on single points at a charge of 0, each with its own elements. That is because VASP's PAW files here are lighter."}, "values": {"host_band_gap_in_HSE06_eV": 2.27, "stable_charges": [1, 0, -1], "transition_levels": [{"charges": "+1/0", "above_valence_band_eV": 0.29, "below_conduction_band_eV": 1.97}, {"charges": "0/-1", "above_valence_band_eV": 1.71, "below_conduction_band_eV": 0.55}], "formation_energy_with_fermi_level_at_valence_band_top_eV": {"+2": 1.24, "+1": 1.08, "0": 1.38, "-1": 3.09, "-2": 5.84}, "formation_energy_with_fermi_level_in_mid_gap_eV": 1.38, "growth_for_these_energies": {"favours_the_defect": "most", "chemical_potentials_from_elements_at_0_K_eV": {"V": -1.72, "Al": -1.37}, "in_equilibrium_with": ["the phases into which the crystal would decompose, in its place", "solid AlP from the Materials Project", "solid VP from the Materials Project"]}, "unpaired_electrons": {"+1": 1, "0": 2, "-1": 3}}, "bader_charges": {"method": "Bader's partition of r²SCAN's density in our DFT code, on VASP's structures and spins, in units of e. They are usually much smaller than formal charges.", "by_the_cell's_charge": {"+1": {"guest": 1.37, "atom_that_it_replaces": 2.2, "nearest_neighbours": [{"element": "P", "count": 4, "mean_charge": -1.3, "in_the_perfect_crystal": -1.58}]}, "0": {"guest": 1.32, "atom_that_it_replaces": 2.2, "nearest_neighbours": [{"element": "P", "count": 4, "mean_charge": -1.36, "in_the_perfect_crystal": -1.58}]}, "−1": {"guest": 1.18, "atom_that_it_replaces": 2.2, "nearest_neighbours": [{"element": "P", "count": 4, "mean_charge": -1.41, "in_the_perfect_crystal": -1.58}]}}}, "second_code": {"method": "Our DFT code repeated the stable states in r²SCAN as single points on VASP's structures and spins, with its own PAW files and its own energies of the elements. It then searched each for a lower electronic state, with the spin free and the atoms held. The structures, the band edges, any change in a larger supercell and any hydrogen-like estimate are taken from the first calculation, so those aren't checked.", "levels_above_valence_band": {"(+1/0)": {"VASP_eV": 0.29, "dft_eV": 0.29, "difference_as_percent_of_the_gap": 0.1}, "(0/−1)": {"VASP_eV": 1.71, "dft_eV": 1.71, "difference_as_percent_of_the_gap": 0.0}}, "formation_energy_from_the_elements_in_mid_gap": {"VASP_eV": 1.06, "dft_eV": 1.02, "difference_as_percent": -3.8}, "search_by_charge": {"+1": "It found no state more than 0.05 eV lower.", "0": "It found no state more than 0.05 eV lower.", "−1": "It found no state more than 0.05 eV lower."}}}, "HSE06": {"method": {"name": "HSE06 supercell at one k-point, with the atoms relaxed from where r²SCAN left them after a search in PBEsol, and corrected for its size, with r²SCAN's changes of energy in a larger supercell of 96 atoms", "program": "Our DFT code, after the semilocal runs in VASP 6.6.1, with our own scripts for the search, the relaxations and the size correction", "known_error": "As it's run here, against 45 measured levels of 3d metals on a site (19 in Si or Ge), this method was 0.18 eV off on average, or 16% of the gap (101% at worst), where guessing mid-gap is 24% off. Any that it didn't find in the gap (7) count as at its edge. That missed our pass mark, since it often mistook the change from one guest to another. As it's run here, 30 levels of 3d metals were 0.18 eV from measured ones on average, or 21% of their mean depth. Any that it didn't find in the gap (5) count as at its edge. The tests of the method as it's run here weren't blind: the calculation, and our rules for which values count, were refined after results on those cases had been seen, though nothing was fitted to them."}, "values": {"host_band_gap_eV": 2.27, "stable_charges": [0, -1], "transition_levels": [{"charges": "0/-1", "above_valence_band_eV": 1.54, "below_conduction_band_eV": 0.73}], "capture_of_a_carrier": {"charge_before": -1, "captures": "hole", "zero_phonon_line_eV": 1.54, "relaxation_energy_eV": 0.24, "mean_phonon_energy_meV": 33, "huang_rhys_factor": 7.2, "classical_barrier_to_nonradiative_capture_eV": 1.79, "emission_peak_if_radiative_eV": 1.3, "emission_width_at_300_K_eV": 0.28}}}, "DD-RSH-CAM": {"method": {"name": "DD-RSH-CAM supercell at one k-point, with the atoms relaxed from where r²SCAN left them after a search in PBEsol, and corrected for its size, with r²SCAN's changes of energy in a larger supercell of 96 atoms", "program": "Our DFT code, after the semilocal runs in VASP 6.6.1, with our own scripts for the search, the relaxations and the size correction", "known_error": "As it's run here, against 42 measured levels of 3d metals on a site (19 in Si or Ge), this method was 0.23 eV off on average, or 19% of the gap (89% at worst), where guessing mid-gap is 24% off. Any that it didn't find in the gap (7) count as at its edge. That missed our pass mark, since it often mistook the change from one guest to another. It gave no value for 3 more. As it's run here, 27 levels of 3d metals were 0.44 eV from measured ones on average, or 51% of their mean depth. We count that as a miss. Any that it didn't find in the gap (7) count as at its edge. It gave no value for 3 more, which may be the harder ones. The tests of the method as it's run here weren't blind: the calculation, and our rules for which values count, were refined after results on those cases had been seen, though nothing was fitted to them."}, "values": {"host_band_gap_eV": 2.38, "stable_charges": [0, -1], "transition_levels": [{"charges": "0/-1", "above_valence_band_eV": 1.45, "below_conduction_band_eV": 0.92}], "capture_of_a_carrier": {"charge_before": -1, "captures": "hole", "zero_phonon_line_eV": 1.45, "relaxation_energy_eV": 0.28, "mean_phonon_energy_meV": 33, "huang_rhys_factor": 8.3, "classical_barrier_to_nonradiative_capture_eV": 1.25, "emission_peak_if_radiative_eV": 1.18, "emission_width_at_300_K_eV": 0.3}}}}, "formation_energy_from_the_elements_in_mid_gap": {"about": "The guest comes from its element at 0 K, and any atom that it replaces returns to its own, so no compound limits their chemical potentials. The Fermi level is in the middle of HSE06's gap, and each method has its own lowest charge there. The elements have r²SCAN's structures and magnetic orders in each method, but for weak moments and moves worth under 0.05 eV, and any change that r²SCAN found in a larger supercell is added in each. Unless it's noted otherwise, the r²SCAN and rev-vdW-DF2 values are VASP's, shifted by our DFT code's difference from it on single points in r²SCAN. The HSE06 value comes from the same code and supercells as its levels, with no dispersion forces. The rev-vdW-DF2 value comes from single points in VASP on r²SCAN's structures and spins, at each charge within 0.5 eV of the lowest in r²SCAN. HSE06's and rev-vdW-DF2's formation energies haven't been checked against measurements. HSE06's value rests on elemental V, and a hybrid is poorly suited to a metal with partly filled d bands.", "r²SCAN": {"program": "VASP, shifted towards our DFT code", "charge": 0, "energy_eV": 1.02}, "HSE06": {"program": "our DFT code", "charge": 0, "energy_eV": 0.49, "by_charge_with_fermi_level_at_valence_band_top_eV": {"0": 0.49, "−1": 2.03}}, "rev-vdW-DF2": {"program": "VASP, shifted towards our DFT code", "charge": 0, "energy_eV": 1.55}, "agreement": {"on_the_sign": "they agree", "spread_eV": 1.06, "spread_as_percent_of_the_mean_size": 104}}, "explaining_quantities": {"about": "These are for the first supercell, and the charges that came out stable, except those whose energy is only an estimate. Each functional relaxes from the last one's structure, and stops once it's predicted to gain under 8 meV more (16 in r²SCAN, after its first step), so distances may be a few hundredths of an Å off its own minimum, or still the last one's. One k-point can split bonds that should be equal, by as much as 6% for a soft centre in a narrow gap, and so a splitting of that size doesn't show a real distortion. A guest's move off its site may be false too. Orbitals are Kohn–Sham ones at the supercell's one k-point, which misses the band edges, and count from that functional's own valence-band top with no correction for the cell's charge, so they aren't transition levels. The nearest atoms needn't all be bonded.", "host_band_edges_on_r²SCAN's_structure_with_the_mean_potentials_aligned": {"r²SCAN": {"valence_band_top_eV": 0.0, "conduction_band_bottom_eV": 1.92}, "HSE06": {"valence_band_top_eV": -0.27, "conduction_band_bottom_eV": 2.0}}, "host_static_permittivity_in_r²SCAN_principal_values": [10.9, 10.9, 11.0], "r²SCAN": {"moments_and_shares": "within VASP's atomic spheres", "nearest_atoms_of_the_replaced_atom_Å": {"P": [2.39, 2.39, 2.39, 2.39]}, "by_charge": {"+1": {"nearest_atoms_Å": {"P": [2.34, 2.35, 2.36, 2.36]}, "guest_off_its_site_Å": 0.01, "largest_move_of_a_host_atom_Å": 0.07, "the_cell's_moment_μB": 1, "moment_on_the_guest_μB": 1.23, "highest_filled_orbital": {"eV": -0.25, "percent_on_the_guest": 70}, "lowest_empty_orbital": {"eV": 0.3, "percent_on_the_guest": 70}}, "0": {"nearest_atoms_Å": {"P": [2.4, 2.4, 2.4, 2.4]}, "guest_off_its_site_Å": 0.01, "largest_move_of_a_host_atom_Å": 0.03, "the_cell's_moment_μB": 2, "moment_on_the_guest_μB": 1.86, "highest_filled_orbital": {"eV": 0.14, "percent_on_the_guest": 66}, "lowest_empty_orbital": {"eV": 1.55, "percent_on_the_guest": 76}}, "-1": {"nearest_atoms_Å": {"P": [2.42, 2.42, 2.44, 2.44]}, "guest_off_its_site_Å": 0.14, "largest_move_of_a_host_atom_Å": 0.13, "the_cell's_moment_μB": 3, "moment_on_the_guest_μB": 2.35, "highest_filled_orbital": {"eV": 1.31, "percent_on_the_guest": 77}, "lowest_empty_orbital": {"eV": 2.13, "percent_on_the_guest": 46}}}}, "HSE06": {"moments_and_shares": "Hirshfeld's and Voronoi's, in our DFT code", "nearest_atoms_of_the_replaced_atom_Å": {"P": [2.39, 2.39, 2.39, 2.39]}, "by_charge": {"0": {"nearest_atoms_Å": {"P": [2.41, 2.41, 2.41, 2.41]}, "guest_off_its_site_Å": 0.01, "largest_move_of_a_host_atom_Å": 0.03, "the_cell's_moment_μB": 2, "moment_on_the_guest_μB": 1.96, "highest_filled_orbital": {"eV": -0.28, "percent_on_the_guest": 13}, "lowest_empty_orbital": {"eV": 2.1, "percent_on_the_guest": 52}}, "-1": {"nearest_atoms_Å": {"P": [2.45, 2.45, 2.47, 2.47]}, "guest_off_its_site_Å": 0.14, "largest_move_of_a_host_atom_Å": 0.15, "the_cell's_moment_μB": 3, "moment_on_the_guest_μB": 2.58, "highest_filled_orbital": {"eV": 0.88, "percent_on_the_guest": 51}, "lowest_empty_orbital": {"eV": 2.59, "percent_on_the_guest": 7}}}}, "DD-RSH-CAM": {"moments_and_shares": "Hirshfeld's and Voronoi's, in our DFT code", "nearest_atoms_of_the_replaced_atom_Å": {"P": [2.39, 2.39, 2.39, 2.39]}, "by_charge": {"0": {"nearest_atoms_Å": {"P": [2.42, 2.42, 2.43, 2.43]}, "guest_off_its_site_Å": 0.0, "largest_move_of_a_host_atom_Å": 0.04, "the_cell's_moment_μB": 2, "moment_on_the_guest_μB": 2.01, "highest_filled_orbital": {"eV": -0.37, "percent_on_the_guest": 2}, "lowest_empty_orbital": {"eV": 2.42, "percent_on_the_guest": 48}}, "-1": {"nearest_atoms_Å": {"P": [2.47, 2.48, 2.49, 2.5]}, "guest_off_its_site_Å": 0.15, "largest_move_of_a_host_atom_Å": 0.18, "the_cell's_moment_μB": 3, "moment_on_the_guest_μB": 2.68, "highest_filled_orbital": {"eV": 0.42, "percent_on_the_guest": 37}, "lowest_empty_orbital": {"eV": 2.73, "percent_on_the_guest": 3}}}}}, "structure": {"host": {"relaxed_in": "r²SCAN", "relaxed_by": "our DFT code", "cell": {"a": 4.016, "c": 5.694}, "sites": [["In", "1a", 0, 0, 0], ["Al", "1c", 0.5, 0.5, 0.5], ["P", "2g", 0, 0.5, 0.2724]], "starting_structure": "a calculated one, made by putting other elements into a structure from the Materials Project or the Crystallography Open Database and relaxing it with the learned potential PET-OMat"}, "defect_in_r²SCAN": {"supercell_vectors_Å": [[-4.016, -8.033, -5.694], [4.016, -8.033, 5.694], [-8.033, 4.016, 5.694]], "the_16_nearest_atoms_from_the_guest_by_charge_Å": {"+1": [["P", 1.99, 0.01, -1.23], ["P", -1.99, 0.0, -1.24], ["P", 0.0, -2.0, 1.24], ["P", 0.0, 2.0, 1.25], ["In", 2.0, -2.02, -2.84], ["In", 2.03, -2.0, 2.84], ["In", 2.02, 1.99, 2.85], ["In", -1.99, -2.02, -2.86], ["In", -2.02, -2.0, 2.85], ["In", -1.99, 2.02, -2.86], ["In", -2.01, 2.0, 2.87], ["In", 2.01, 2.03, -2.85], ["Al", -4.04, 0.0, 0.04], ["Al", 0.01, 4.05, -0.02], ["Al", 0.01, -4.05, -0.02], ["Al", 4.05, 0.0, 0.03]], "0": [["P", 0.0, -2.03, 1.28], ["P", 2.02, 0.01, -1.29], ["P", 0.0, 2.03, 1.28], ["P", -2.02, 0.01, -1.29], ["In", 2.01, -2.01, 2.83], ["In", 2.01, 2.01, 2.84], ["In", -2.01, -2.01, 2.84], ["In", -2.01, 2.01, 2.84], ["In", -2.01, -2.0, -2.85], ["In", 2.01, -2.0, -2.85], ["In", -2.0, 2.01, -2.86], ["In", 2.02, 2.02, -2.85], ["Al", 0.0, -4.03, -0.02], ["Al", -4.03, 0.0, 0.0], ["Al", 4.04, 0.01, 0.0], ["Al", 0.0, 4.04, -0.02]], "-1": [["P", 2.14, 0.01, -1.14], ["P", -2.14, 0.01, -1.14], ["P", 0.0, -2.0, 1.4], ["P", -0.01, 2.0, 1.4], ["In", 2.03, -1.98, -2.68], ["In", -2.04, -1.99, -2.68], ["In", 2.03, 2.01, -2.68], ["In", -2.04, 2.0, -2.69], ["Al", 0.01, -4.01, 0.16], ["Al", -0.03, 4.02, 0.16], ["In", 1.98, -2.01, 2.95], ["In", 1.98, 2.02, 2.95], ["In", -1.98, -2.01, 2.96], ["In", -1.99, 2.01, 2.96], ["Al", 4.1, 0.01, 0.13], ["Al", -4.1, 0.0, 0.13]]}}}, "notes": {"on all the methods": ["Charges from +2 to −2 were calculated, in a supercell of 48 atoms whose images lie 10.6 Å apart. There, at one mean-value k-point, away from Γ, VASP relaxed 52 defect structures with PBEsol, and then, with r²SCAN, the best at each charge that the defect held. A relaxation stops, often at its first step in the second functional, once it is predicted to gain under 4 meV more in the first or 8 meV in the second (16 after its first step), and that gain is counted. One that runs out of steps may have up to 50 meV left. The size correction (after Kumagai and Oba) uses a static permittivity of 10.9 to 11.0 by axis. Of the structures in PBEsol, 28 began from random distortions, at charges of +2, +1, 0, −1 and −2. Where PBEsol left other forms near the best there, the lowest few were relaxed in r²SCAN too. That stage found no clearly lower state that is counted.", "Only the nearest neighbours are listed, so longer bonds may be left out.", "Every value leaves out spin–orbit coupling, which in r²SCAN narrows the host's gap by 0.05 eV (3%).", "The host was relaxed with its symmetry kept. On a coarser k-mesh that both codes took, VASP's gap with the supercell's PAW files differs from our DFT code's in HSE06 by +0.003 eV (+0.1%), and in DD-RSH-CAM by +0.011 eV (+0.5%).", "DD-RSH-CAM's share of exact exchange comes from the electronic permittivity in r²SCAN, and wasn't made self-consistent. Fitted to the screening in the random-phase approximation on r²SCAN's bands, its inverse range is 1.22 Å⁻¹.", "The search can still miss a lower structure. In 91 settled defects of a random sample, twelve further random starting structures at each charge that they held lowered the least energy at some Fermi level by over 0.1 eV in 11, in r²SCAN's first supercell. The median of those falls was 0.4 eV (17% of the gap), and the largest 1.9 eV. Counting unstable charges too, 27 of 424 states fell by over 0.1 eV. This record's values include no such further random structures.", "To scale any error here, 0.1 eV is 4.4% of this crystal's gap in HSE06. The tests and other runs of ours that the methods' notes cite mostly used earlier builds of the programs."], "on r²SCAN": ["Aligned by the mean electrostatic potential, HSE06's valence-band top lies 0.27 eV below r²SCAN's, and its conduction-band bottom 0.08 eV above r²SCAN's, whose gap is 1.92 eV with the supercell's settings. Unless it is said below, a deep level stays put while those edges move, so its depth changes by that edge's shift.", "With r²SCAN, VASP also relaxed the states that are stable or nearly so in a larger supercell, of 96 atoms whose images lie 13.9 Å apart, and corrected them likewise. That changed their energies by +0.04 eV at +2, +0.06 eV at +1, +0.04 eV at 0 and −0.03 eV at −1. The results include those changes, while the structures and the relaxation that follows a capture are the first cell's. Any other charge takes the change of the nearest one that was repeated. Counting from the valence-band top, the first cell alone gave (+1/0) at 0.31 eV; (0/−1) at 1.79 eV.", "At a charge of +1, with one unpaired electron and 81% of the atoms' spin on one V, it has 4 P at 2.35 Å, where Al had 4 P at 2.39 Å. At a charge of 0, with two unpaired electrons and 88% of the atoms' spin on one V, it has 4 P at 2.40 Å, where Al had 4 P at 2.39 Å. At a charge of −1, with three unpaired electrons and 88% of the atoms' spin on one V, it has 4 P at 2.43 Å, where Al had 4 P at 2.39 Å.", "These energies put the crystal 14 meV per atom above its competing phases of other formulas, which is within the functional's error, so it is taken as level with them, which narrows the chemical potentials' range or fixes them.", "Of that relaxation, 0.05 eV is the correction for the cell's size, mostly for the ions' polarisation beyond it. The motion and its forces are only those within the cell. By the forces that set off that motion, the phonons' mean energy is 31 meV, and so the Huang–Rhys factor is 6.3. That makes the band 0.18 eV wide at half its height in the cold, and 0.25 eV at 300 K. The two states' parabolas cross 2.9 eV up, which is the classical barrier to capture without light. Any error in HSE06's gap passes into these energies. Stiff modes rule the phonons' mean energy, so the Huang–Rhys factor is a lower bound. This isn't the light of a transition within V's own d or f shells, which wasn't calculated. In our tests of an earlier version of this method in GaN, emission peaks were 0.15 to 0.9 eV too low, or 4 to 26% of its gap.", "Where V has a partly filled d or f shell, its levels are less sure, since r²SCAN misplaces such a shell.", "The chemical potentials rest on energies at 0 K in r²SCAN, by our DFT code, of the elements, the host and any competing phases, each relaxed within its symmetry and searched for lower magnetic states in small cells. Those phases were picked from lists of known and predicted crystals by earlier calculations and learned potentials' estimates, so one may have been missed. Unmeasured cells that seem to be only the host with a little of the guest weren't counted.", "The formation energy depends only on the difference between the two chemical potentials, and other pairs may give the same."], "on HSE06": ["Our DFT code then relaxed the perfect cell and five of the defect's structures in HSE06, on the same lattice. The perfect cell's atoms hardly moved. The valence-band top and the gap of 2.27 eV are HSE06's by our DFT code for the crystal's own cell, whose atoms were relaxed likewise, but on a k-mesh and with its symmetry kept. That hardly changed the gap.", "At each structure's end our DFT code searched for a lower electronic state, with the net spin free. The atoms were held in that search, so it can miss a state that is lower only once they have moved. For the states that count it found none more than 0.03 eV lower.", "With r²SCAN, VASP also relaxed the states that are stable or nearly so in a larger supercell, of 96 atoms whose images lie 13.9 Å apart, and corrected them likewise. That changed their energies by +0.04 eV at +2, +0.06 eV at +1, +0.04 eV at 0 and −0.03 eV at −1. HSE06 wasn't run in that cell, and its energies at those charges are given the same changes. Any other charge takes the change of the nearest one that was repeated.", "As the Fermi level rises through the gap, the defect's charge goes from 0 to −1. (0/−1) lies 1.54 eV above the valence-band top and 0.73 eV below the conduction-band bottom. No positive state was found to be stable in the gap (though the crossing (+1/0) lies only 0.07 eV inside the valence band).", "At a charge of 0, with two unpaired electrons and 94% of the atoms' spin on one V, it has 4 P at 2.41 Å, where Al had 4 P at 2.39 Å. At a charge of −1, with three unpaired electrons and 86% of the atoms' spin on one V, it has 4 P at 2.46 Å, where Al had 4 P at 2.39 Å.", "The defect's own relaxation in HSE06 gained 0.01 eV at +2, 0.00 eV at +1, 0.01 eV at 0, 0.02 eV at −1 and 0.02 eV at −2.", "At a charge of −1 the defect can capture a hole from the valence-band top, which frees 1.54 eV. The atoms then move, by 2.1 amu^½ Å in mass-weighted distance, and give 0.24 eV to phonons, so the emission peaks at 1.30 eV. Of that relaxation, 0.05 eV is the correction for the cell's size, mostly for the ions' polarisation beyond it. The motion and its forces are only those within the cell. By the forces that set off that motion, the phonons' mean energy is 33 meV, and so the Huang–Rhys factor is 7.2. That makes the band 0.21 eV wide at half its height in the cold, and 0.28 eV at 300 K. The two states' parabolas cross 1.8 eV up, which is the classical barrier to capture without light. Any error in HSE06's gap passes into these energies. Stiff modes rule the phonons' mean energy, so the Huang–Rhys factor is a lower bound. This isn't the light of a transition within V's own d or f shells, which wasn't calculated. This hybrid's light, as it's calculated here, wasn't checked against measurement.", "Where V has a partly filled d or f shell, its levels are less sure, since its starting structures and spins come from semilocal functionals, and a hybrid too can misplace such a shell."], "on DD-RSH-CAM": ["Our DFT code then relaxed the perfect cell and five of the defect's structures in DD-RSH-CAM, on the same lattice. The perfect cell's atoms moved by up to 0.01 Å, which gained 0.00 eV, and the defect's structures were given the same moves beforehand. The valence-band top and the gap of 2.38 eV are DD-RSH-CAM's by our DFT code for the crystal's own cell, whose atoms were relaxed likewise, but on a k-mesh and with its symmetry kept. That hardly changed the gap. DD-RSH-CAM's share of exact exchange falls from 100% at short range to 12% at long range, which is the inverse of the crystal's electronic permittivity, and is half way between at 0.4 Å.", "At each structure's end our DFT code searched for a lower electronic state, with the net spin free. The atoms were held in that search, so it can miss a state that is lower only once they have moved. At a charge of +2 it found a state 0.06 eV lower, with a net moment of 0.0 μB, which isn't counted, since a carrier is in a band or a wide orbital there, which gains too much by exchange with itself in so small a cell.", "With r²SCAN, VASP also relaxed the states that are stable or nearly so in a larger supercell, of 96 atoms whose images lie 13.9 Å apart, and corrected them likewise. That changed their energies by +0.04 eV at +2, +0.06 eV at +1, +0.04 eV at 0 and −0.03 eV at −1. DD-RSH-CAM wasn't run in that cell, and its energies at those charges are given the same changes. Any other charge takes the change of the nearest one that was repeated.", "As the Fermi level rises through the gap, the defect's charge goes from 0 to −1. (0/−1) lies 1.45 eV above the valence-band top and 0.92 eV below the conduction-band bottom. No positive state was found to be stable in the gap (though the crossing (+1/0) lies only 0.44 eV inside the valence band).", "That puts (+1/0) 1.97 eV and (0/−1) 0.55 eV below HSE06's conduction-band bottom.", "At a charge of 0, with two unpaired electrons and 95% of the atoms' spin on one V, it has 4 P at 2.42 Å, where Al had 4 P at 2.39 Å. At a charge of −1, with three unpaired electrons and 89% of the atoms' spin on one V, it has 4 P at 2.48 Å, where Al had 4 P at 2.39 Å.", "In DD-RSH-CAM some of the charge is in a band at a charge of −2, so that state is left out.", "The defect's own relaxation in DD-RSH-CAM gained 0.01 eV at +2, 0.00 eV at +1, 0.02 eV at 0 and 0.07 eV at −1.", "At a charge of −1 the defect can capture a hole from the valence-band top, which frees 1.45 eV. The atoms then move, by 2.2 amu^½ Å in mass-weighted distance, and give 0.28 eV to phonons, so the emission peaks at 1.18 eV. Of that relaxation, 0.06 eV is the correction for the cell's size, mostly for the ions' polarisation beyond it. The motion and its forces are only those within the cell. By the forces that set off that motion, the phonons' mean energy is 33 meV, and so the Huang–Rhys factor is 8.3. That makes the band 0.23 eV wide at half its height in the cold, and 0.30 eV at 300 K. The two states' parabolas cross 1.3 eV up, which is the classical barrier to capture without light. Any error in DD-RSH-CAM's gap passes into these energies. Stiff modes rule the phonons' mean energy, so the Huang–Rhys factor is a lower bound. This isn't the light of a transition within V's own d or f shells, which wasn't calculated. This hybrid's light, as it's calculated here, wasn't checked against measurement.", "Where V has a partly filled d or f shell, its levels are less sure, since its starting structures and spins come from semilocal functionals, and a hybrid too can misplace such a shell."]}, "run_times": ["HSE06 single point, with a search for lower states, in our DFT code, 2 runs (48 atoms): 249 to 429 s each on 8 vCPUs (Intel Xeon).", "HSE06 relaxation, with a search for lower states, in our DFT code, 6 runs (48 atoms): 144 to 631 s each on 8 vCPUs (AMD EPYC, Intel Xeon).", "HSE06 band edges of the host in our DFT code, 2 runs (4 atoms): 5 to 6 s each on 16 vCPUs (AMD EPYC).", "HSE06 relaxation of the host's own cell in our DFT code (4 atoms): 10 s on 8 vCPUs (Intel Xeon).", "DD-RSH-CAM single point, with a search for lower states, in our DFT code, 2 runs (48 atoms): 265 to 656 s each on 8 vCPUs (Intel Xeon).", "DD-RSH-CAM relaxation, with a search for lower states, in our DFT code, 6 runs (48 atoms): 183 to 2,003 s each on 8 vCPUs (AMD EPYC, Intel Xeon).", "DD-RSH-CAM band edges of the host in our DFT code, 2 runs (4 atoms): 6 to 7 s each on 16 vCPUs (AMD EPYC).", "DD-RSH-CAM relaxation of the host's own cell in our DFT code (4 atoms): 28 s on 8 vCPUs (Intel Xeon).", "HSE06 single point of a reference in our DFT code, 2 runs (1 atoms): 7 to 14 s each on 8 vCPUs (AMD EPYC).", "r²SCAN single point, with a search for lower states, in our DFT code, 4 runs (48 atoms): 54 to 123 s each on 8 vCPUs (AMD EPYC, Intel Xeon).", "r²SCAN single point of a reference in our DFT code, 2 runs (1 atoms): 2 to 3 s each on 8 vCPUs (AMD EPYC)."]}